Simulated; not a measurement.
{"material": "amorphous Ta₅₅La₂₅Ti₂₀ oxide", "family": "optical oxide films and glasses", "design": {"base": "Ta", "second": "Ti", "second_percent": 20, "third": "La", "third_percent": 25, "fourth": null, "fourth_percent": 0}, "nominal_atomic_percent": {"La": 7.94, "O": 68.25, "Ta": 17.46, "Ti": 6.35}, "method": "One cell of this glass, which learned potentials quenched from the melt and DFT then relaxed. One cell's values scatter about the glass's. Springs kept the hot anions from pairing. So fast a quench leaves more disorder than a real glass has, and the composition may really crystallise or unmix. VASP then calculated the cells in r²SCAN+rVV10 at one k-point, without spin. A cell counts as relaxed if no force is over 0.15 eV/Å. A learned potential proposes how the ions follow a strain or a field, and directions in which it slides are pinned. That can leave one cell's modulus a fifth too high. The moduli are Voigt's averages, an upper bound. Neighbours are counted within 1.32 times the cation's usual distance to its three nearest anions, and their means are over the cations. The mean bond length averages each kind of bond's median. The formation energy is from the elements' crystals and molecules, whose runs had their own cutoff and k-meshes, with no correction. The electrons' responses are plain r²SCAN's. The spectrum is of independent electrons on a finer mesh, with the empty bands raised by HSE06's shift. Tauc's line is fitted where α is 30,000 to 200,000 per cm, and no gap is given where it ends well below the cells' lowest transitions. The index is at 633 nm, from ε∞ in a finite field, with that spectrum's dispersion.", "check_against_measurements": {"summary": "Against measurements on dense films and bulk glasses of oxides and oxynitrides, this method's mean error, and its root-mean-square error in a change, were: density 1% low and 5% (45 cases); Young's modulus 18% low and 21% (29 cases); index 1% high and 3% (34 cases); dielectric constant κ 3% low and 37% (76 cases); Tauc gap 13% low and 23% (31 cases, and 1 with no value). Over amorphous materials of all sorts, they were 1% high and 2% for 50 bond lengths, and 1% high and 13% for 53 coordination numbers. No formation energy or thermal conductivity was compared.", "properties": {"density": {"bar": "met", "least_change_taken_as_resolved": "12%"}, "Young's modulus": {"bar": "missed, with an error in a change of 21% (23% among films), against a bar of 11% and 64% for predicting no change", "least_change_taken_as_resolved": "26%"}, "refractive index": {"bar": "missed, with an error in a change of 4.1% among films, against a bar of 3.5% and 19% for predicting no change", "least_change_taken_as_resolved": "7%"}, "dielectric constant κ": {"bar": "missed, with an error in a change of 37% (45% among films), against a bar of 15% and 90% for predicting no change", "least_change_taken_as_resolved": "57%"}, "Tauc gap": {"bar": "missed, with an error in a change of 23%, against a bar of 9% and 39% for predicting no change", "least_change_taken_as_resolved": "26%"}, "mean bond length": {"bar": "missed, with an error in a change of 2.7% among films, against a bar of 2% and 22% for predicting no change", "least_change_taken_as_resolved": "4%"}, "mean coordination number": {"bar": "missed, with an error in a change of 13% (15% among films), against a bar of 10% and 69% for predicting no change", "least_change_taken_as_resolved": "17%"}}}, "atoms_in_the_cell": {"La": 8, "O": 71, "Ta": 18, "Ti": 7}, "density_g_per_cm3": 7.05, "youngs_modulus_gpa": 96.295, "mean_coordination": 6.394, "mean_bond_length_angstrom": 2.164, "formation_energy_ev_per_atom": -3.296, "bulk_modulus_gpa": 81.166, "shear_modulus_gpa": 36.972, "failures": [], "structure_from_the_learned_potential": {"cubic_cell_side_angstrom": 11.157, "positions_angstrom": {"La": [[7.377, 4.35, 4.142], [9.714, 7.061, 7.06], [2.65, 7.188, 8.422], [3.137, 10.295, 2.674], [6.758, 5.439, 10.593], [7.882, 9.827, 1.329], [1.988, 2.392, 8.181], [5.404, 0.721, 9.732]], "O": [[8.576, 8.02, 10.666], [8.171, 5.458, 1.215], [4.894, 5.369, 0.738], [8.403, 1.982, 7.269], [4.498, 6.398, 6.811], [3.589, 1.537, 5.938], [6.646, 4.202, 8.316], [10.232, 10.76, 6.394], [9.483, 2.775, 4.598], [5.93, 2.619, 0.029], [4.383, 2.622, 8.529], [4.806, 10.884, 7.752], [2.532, 5.506, 1.921], [6.379, 9.784, 10.666], [3.222, 8.853, 6.647], [7.602, 10.762, 5.955], [11.004, 7.565, 0.573], [2.421, 6.759, 10.922], [6.274, 1.687, 4.666], [7.469, 10.554, 8.566], [0.338, 6.143, 2.619], [0.111, 0.784, 3.886], [0.537, 2.145, 6.166], [9.144, 5.95, 3.555], [2.852, 0.661, 9.673], [10.413, 1.564, 1.35], [6.295, 7.889, 1.392], [8.789, 2.863, 9.854], [9.148, 8.085, 2.26], [4.163, 10.377, 0.453], [9.004, 5.352, 9.079], [8.542, 0.139, 3.37], [3.923, 8.016, 1.68], [4.219, 5.233, 9.405], [9.892, 0.587, 8.897], [6.823, 9.114, 3.58], [9.54, 8.929, 8.603], [3.539, 1.38, 3.137], [1.854, 0.515, 0.988], [6.825, 6.716, 4.268], [0.899, 7.685, 6.403], [1.739, 9.214, 0.898], [4.747, 5.793, 3.623], [8.834, 4.59, 6.373], [2.346, 6.23, 4.745], [1.665, 4.583, 9.555], [1.869, 0.124, 7.175], [10.034, 10.353, 11.109], [7.969, 0.911, 0.306], [3.642, 8.869, 9.753], [10.72, 3.834, 7.949], [9.239, 8.297, 5.267], [0.883, 3.243, 2.554], [0.312, 2.274, 10.394], [5.928, 7.525, 9.873], [0.281, 4.712, 5.001], [1.858, 10.176, 4.858], [3.057, 4.341, 6.966], [6.136, 0.329, 2.302], [4.081, 8.335, 4.231], [3.042, 3.814, 4.263], [2.718, 3.224, 0.411], [4.836, 10.625, 4.897], [5.335, 3.971, 5.688], [1.664, 8.245, 3.223], [7.505, 7.56, 7.762], [0.093, 6.782, 9.103], [10.622, 4.997, 0.301], [8.211, 2.752, 2.371], [5.605, 3.223, 2.811], [1.049, 9.332, 9.488]], "Ta": [[4.0, 5.361, 5.392], [9.617, 1.294, 10.575], [7.482, 8.678, 9.192], [6.615, 10.963, 4.435], [10.539, 8.777, 10.24], [2.151, 8.211, 5.146], [1.527, 4.813, 3.417], [10.985, 5.011, 9.646], [9.699, 1.543, 3.16], [4.375, 2.31, 4.448], [0.629, 0.272, 5.735], [8.437, 3.733, 8.114], [1.22, 2.207, 0.914], [2.505, 10.204, 10.538], [6.558, 2.079, 1.675], [9.738, 6.311, 1.707], [5.322, 7.522, 3.112], [3.256, 5.069, 0.02]], "Ti": [[8.343, 7.709, 3.935], [8.706, 0.163, 7.421], [4.699, 4.216, 7.912], [5.036, 8.554, 0.063], [3.686, 10.731, 6.498], [1.672, 7.454, 1.525], [10.509, 3.595, 5.951]]}}, "structure_relaxed_by_dft": {"cubic_cell_side_angstrom": 11.121, "positions_angstrom": {"La": [[7.362, 4.331, 4.115], [9.703, 7.003, 7.042], [2.621, 7.176, 8.402], [3.114, 10.267, 2.656], [6.733, 5.427, 10.562], [7.853, 9.785, 1.314], [1.963, 2.39, 8.155], [5.377, 0.715, 9.703]], "O": [[8.55, 7.984, 10.614], [8.097, 5.434, 1.277], [4.895, 5.387, 0.776], [8.444, 1.98, 7.21], [4.442, 6.437, 6.774], [3.547, 1.554, 5.898], [6.617, 4.173, 8.296], [10.21, 10.691, 6.349], [9.472, 2.796, 4.565], [5.909, 2.643, 0.007], [4.353, 2.605, 8.519], [4.817, 10.893, 7.699], [2.505, 5.49, 1.915], [6.363, 9.749, 10.603], [3.214, 8.863, 6.631], [7.574, 10.733, 5.938], [10.948, 7.524, 0.601], [2.424, 6.759, 10.897], [6.267, 1.696, 4.642], [7.46, 10.539, 8.536], [0.329, 6.121, 2.643], [0.124, 0.768, 3.855], [0.529, 2.14, 6.144], [9.135, 5.925, 3.603], [2.826, 0.684, 9.637], [10.388, 1.55, 1.332], [6.273, 7.868, 1.368], [8.774, 2.825, 9.807], [9.108, 8.052, 2.275], [4.156, 10.342, 0.434], [8.973, 5.32, 9.082], [8.504, 0.149, 3.362], [3.892, 7.99, 1.683], [4.233, 5.205, 9.395], [9.916, 0.579, 8.844], [6.783, 9.076, 3.573], [9.504, 8.907, 8.559], [3.447, 1.408, 3.075], [1.84, 0.487, 0.951], [6.805, 6.687, 4.281], [0.947, 7.58, 6.422], [1.711, 9.18, 0.883], [4.752, 5.751, 3.584], [8.802, 4.597, 6.356], [2.36, 6.203, 4.699], [1.678, 4.601, 9.552], [1.871, 0.121, 7.156], [10.003, 10.315, 11.057], [7.937, 0.919, 0.307], [3.624, 8.854, 9.715], [10.7, 3.846, 7.932], [9.23, 8.279, 5.278], [0.846, 3.222, 2.573], [0.309, 2.313, 10.37], [5.902, 7.511, 9.832], [0.295, 4.717, 5.021], [1.857, 10.127, 4.83], [3.051, 4.341, 6.95], [6.092, 0.321, 2.274], [4.065, 8.272, 4.235], [3.045, 3.807, 4.249], [2.725, 3.218, 0.432], [4.788, 10.626, 4.821], [5.325, 3.951, 5.672], [1.646, 8.221, 3.219], [7.471, 7.522, 7.699], [0.059, 6.766, 9.138], [10.566, 4.941, 0.352], [8.19, 2.746, 2.357], [5.564, 3.196, 2.789], [1.044, 9.301, 9.433]], "Ta": [[4.014, 5.349, 5.371], [9.612, 1.259, 10.543], [7.456, 8.651, 9.127], [6.606, 10.939, 4.406], [10.507, 8.706, 10.196], [2.176, 8.17, 5.138], [1.512, 4.794, 3.436], [10.945, 4.964, 9.655], [9.68, 1.55, 3.141], [4.351, 2.296, 4.384], [0.638, 0.268, 5.707], [8.407, 3.713, 8.09], [1.229, 2.203, 0.933], [2.465, 10.189, 10.499], [6.547, 2.066, 1.641], [9.697, 6.269, 1.739], [5.317, 7.487, 3.088], [3.261, 5.065, 0.036]], "Ti": [[8.321, 7.684, 3.956], [8.718, 0.15, 7.393], [4.68, 4.183, 7.894], [4.995, 8.537, 0.048], [3.683, 10.731, 6.453], [1.662, 7.426, 1.536], [10.47, 3.588, 5.945]]}}, "run_times": ["melt and quench on the learned potential PET-MAD-S 1.6 (with VASP's single points, to correct its pressure), 6 runs (100 to 104 atoms): 5,820 to 10,568 s each on 4 vCPUs (AMD EPYC, Intel Xeon).", "r²SCAN+rVV10 relaxation in VASP, 6 runs (100 to 104 atoms): 832 to 3,554 s each on 16 vCPUs (AMD EPYC, Intel Xeon).", "r²SCAN response to a field in VASP, 4 runs (101 to 104 atoms): 2,796 to 4,347 s each on 16 vCPUs (AMD EPYC, Intel Xeon).", "r²SCAN response to a field in VASP (again, by damped steps, as the Born charges had missed their sum rule) (101 atoms): 3,078 s on 16 vCPUs (Intel Xeon).", "r²SCAN+rVV10 force constants in VASP, 4 runs (101 to 104 atoms): 1,143 to 2,572 s each on 16 vCPUs (AMD EPYC, Intel Xeon).", "r²SCAN+rVV10 elastic constants in VASP, 6 runs (100 to 104 atoms): 1,655 to 3,079 s each on 16 vCPUs (AMD EPYC).", "HSE06 levels in VASP, 4 runs (101 to 104 atoms): 238 to 587 s each on 16 vCPUs (AMD EPYC, Intel Xeon).", "r²SCAN optical spectrum in VASP, 4 runs (101 to 104 atoms): 1,203 to 1,486 s each on 16 vCPUs (AMD EPYC, Intel Xeon)."]}